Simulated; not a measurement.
{"series": "Ni adatoms at steps of Ru", "what_changes": "the step", "about": "These values are gathered from the members' own records, and the series may have further members that aren't given here. A pair of members is compared in the methods that have both. The methods disagree on it if two put it in opposite orders, each by more than any stated margin, and it's otherwise too close to tell if one is within that margin. Signs are counted likewise. A percentage is null where the mean size is within the margin. Agreement between methods doesn't show that they're right.", "quantities": [{"quantity": "barrier for hopping along the step's foot, in eV", "methods_and_checks": ["Plane-wave PAW in the DFT code. Sites and paths were searched on a learned potential that was corrected to each member's first method, and were converged in every semilocal one, while any hybrid's values are single points. The steps lie only four to six rows apart, and wider terraces weren't tried. That, the slab's thinness and its k-mesh can each move a small value by a large part of itself. A barrier for hopping is the highest saddle on the lowest route that was found from the adatom's lowest site to a copy of it, less that site's energy. Against 5 measured barriers along steps, r²SCAN+rVV10's median error is 35% (0.27 eV), and against 10 measured Ehrlich–Schwoebel barriers it is 0.15 eV (120% of their mean size), with 0.68 eV the worst. PBEsol's are 39% and 136%, and RPBE's 30% and 98%. Always guessing the median measured value would err by 18% and 0.05 eV (44%), so both miss our marks. It was noticed afterwards that one measured descent probably counts from a trap at the step's brink. Counted so, r²SCAN+rVV10's median error falls to 0.10 eV (85%), which still misses. Real steps have kinks, at which descent can be easier."], "members": [{"member": "a B step (with a triangular microfacet) of Ru(0001)", "note": "Its own record lists a doubt.", "PBEsol": 0.52, "r²SCAN+rVV10": 0.496, "RPBE": 0.456}, {"member": "an A step (with a square microfacet) of Ru(0001)", "note": "Its own record lists a doubt.", "PBEsol": 0.807, "r²SCAN+rVV10": 0.791, "RPBE": 0.686}], "agreement": {"margin": 0.02, "all methods": {"on_each_member's_sign": {"agree": 2, "disagree": 0}, "on_each_pair's_order": {"agree": 1, "disagree": 0}}, "r²SCAN+rVV10 against PBEsol": {"on_each_member's_sign": {"agree": 2, "disagree": 0}, "on_each_pair's_order": {"agree": 1, "disagree": 0}, "mean_difference": -0.02, "mean_absolute_difference_as_percent_of_the_mean_size": 3.0, "mean_absolute_difference_in_changes_between_members_as_percent_of_their_mean_size": 2.8}, "RPBE against PBEsol": {"on_each_member's_sign": {"agree": 2, "disagree": 0}, "on_each_pair's_order": {"agree": 1, "disagree": 0}, "mean_difference": -0.0925, "mean_absolute_difference_as_percent_of_the_mean_size": 13.9, "mean_absolute_difference_in_changes_between_members_as_percent_of_their_mean_size": 19.9}}}, {"quantity": "Ehrlich–Schwoebel barrier, by a hop, in eV", "methods_and_checks": ["Plane-wave PAW in the DFT code. Sites and paths were searched on a learned potential that was corrected to each member's first method, and were converged in every semilocal one, while any hybrid's values are single points. The steps lie only four to six rows apart, and wider terraces weren't tried. That, the slab's thinness and its k-mesh can each move a small value by a large part of itself. An Ehrlich–Schwoebel barrier is the descent's saddle less that of the terrace's hop. Against 5 measured barriers along steps, r²SCAN+rVV10's median error is 35% (0.27 eV), and against 10 measured Ehrlich–Schwoebel barriers it is 0.15 eV (120% of their mean size), with 0.68 eV the worst. PBEsol's are 39% and 136%, and RPBE's 30% and 98%. Always guessing the median measured value would err by 18% and 0.05 eV (44%), so both miss our marks. It was noticed afterwards that one measured descent probably counts from a trap at the step's brink. Counted so, r²SCAN+rVV10's median error falls to 0.10 eV (85%), which still misses. Real steps have kinks, at which descent can be easier."], "members": [{"member": "a B step (with a triangular microfacet) of Ru(0001)", "note": "Its own record lists a doubt.", "PBEsol": 0.383, "r²SCAN+rVV10": 0.435, "RPBE": 0.3}, {"member": "an A step (with a square microfacet) of Ru(0001)", "note": "Its own record lists a doubt.", "PBEsol": 0.47, "r²SCAN+rVV10": 0.449, "RPBE": 0.359}], "agreement": {"margin": 0.02, "all methods": {"on_each_member's_sign": {"agree": 2, "disagree": 0}, "on_each_pair's_order": {"agree": 0, "disagree": 0, "too_close_to_tell": 1}}, "r²SCAN+rVV10 against PBEsol": {"on_each_member's_sign": {"agree": 2, "disagree": 0}, "on_each_pair's_order": {"agree": 0, "disagree": 0, "too_close_to_tell": 1}, "mean_difference": 0.0155, "mean_absolute_difference_as_percent_of_the_mean_size": 8.6, "mean_absolute_difference_in_changes_between_members_as_percent_of_their_mean_size": 83.9}, "RPBE against PBEsol": {"on_each_member's_sign": {"agree": 2, "disagree": 0}, "on_each_pair's_order": {"agree": 1, "disagree": 0}, "mean_difference": -0.097, "mean_absolute_difference_as_percent_of_the_mean_size": 22.7, "mean_absolute_difference_in_changes_between_members_as_percent_of_their_mean_size": 32.2}}}, {"quantity": "Ehrlich–Schwoebel barrier, by exchange, in eV", "methods_and_checks": ["Plane-wave PAW in the DFT code. Sites and paths were searched on a learned potential that was corrected to each member's first method, and were converged in every semilocal one, while any hybrid's values are single points. The steps lie only four to six rows apart, and wider terraces weren't tried. That, the slab's thinness and its k-mesh can each move a small value by a large part of itself. An Ehrlich–Schwoebel barrier is the descent's saddle less that of the terrace's hop. Against 5 measured barriers along steps, r²SCAN+rVV10's median error is 35% (0.27 eV), and against 10 measured Ehrlich–Schwoebel barriers it is 0.15 eV (120% of their mean size), with 0.68 eV the worst. PBEsol's are 39% and 136%, and RPBE's 30% and 98%. Always guessing the median measured value would err by 18% and 0.05 eV (44%), so both miss our marks. It was noticed afterwards that one measured descent probably counts from a trap at the step's brink. Counted so, r²SCAN+rVV10's median error falls to 0.10 eV (85%), which still misses. Real steps have kinks, at which descent can be easier."], "members": [{"member": "a B step (with a triangular microfacet) of Ru(0001)", "note": "Its own record lists a doubt.", "PBEsol": 0.825, "r²SCAN+rVV10": 0.673, "RPBE": 0.77}, {"member": "an A step (with a square microfacet) of Ru(0001)", "note": "Its own record lists a doubt.", "PBEsol": 0.652, "r²SCAN+rVV10": 0.58, "RPBE": 0.61}], "agreement": {"margin": 0.02, "all methods": {"on_each_member's_sign": {"agree": 2, "disagree": 0}, "on_each_pair's_order": {"agree": 1, "disagree": 0}}, "r²SCAN+rVV10 against PBEsol": {"on_each_member's_sign": {"agree": 2, "disagree": 0}, "on_each_pair's_order": {"agree": 1, "disagree": 0}, "mean_difference": -0.112, "mean_absolute_difference_as_percent_of_the_mean_size": 15.2, "mean_absolute_difference_in_changes_between_members_as_percent_of_their_mean_size": 46.2}, "RPBE against PBEsol": {"on_each_member's_sign": {"agree": 2, "disagree": 0}, "on_each_pair's_order": {"agree": 1, "disagree": 0}, "mean_difference": -0.0485, "mean_absolute_difference_as_percent_of_the_mean_size": 6.6, "mean_absolute_difference_in_changes_between_members_as_percent_of_their_mean_size": 7.5}}}, {"quantity": "energy at the step's foot, from the terrace, in eV", "methods_and_checks": ["Plane-wave PAW in the DFT code. Sites and paths were searched on a learned potential that was corrected to each member's first method, and were converged in every semilocal one, while any hybrid's values are single points. The steps lie only four to six rows apart, and wider terraces weren't tried. That, the slab's thinness and its k-mesh can each move a small value by a large part of itself. It is negative where the step's foot binds the adatom more strongly than the terrace does. It wasn't checked against measurements."], "members": [{"member": "a B step (with a triangular microfacet) of Ru(0001)", "note": "Its own record lists a doubt.", "PBEsol": -0.61, "r²SCAN+rVV10": -0.568, "RPBE": -0.458}, {"member": "an A step (with a square microfacet) of Ru(0001)", "note": "Its own record lists a doubt.", "PBEsol": -0.974, "r²SCAN+rVV10": -0.953, "RPBE": -0.806}], "agreement": {"margin": 0.02, "all methods": {"on_each_member's_sign": {"agree": 2, "disagree": 0}, "on_each_pair's_order": {"agree": 1, "disagree": 0}}, "r²SCAN+rVV10 against PBEsol": {"on_each_member's_sign": {"agree": 2, "disagree": 0}, "on_each_pair's_order": {"agree": 1, "disagree": 0}, "mean_difference": 0.0315, "mean_absolute_difference_as_percent_of_the_mean_size": 4.0, "mean_absolute_difference_in_changes_between_members_as_percent_of_their_mean_size": 5.8}, "RPBE against PBEsol": {"on_each_member's_sign": {"agree": 2, "disagree": 0}, "on_each_pair's_order": {"agree": 1, "disagree": 0}, "mean_difference": 0.16, "mean_absolute_difference_as_percent_of_the_mean_size": 20.2, "mean_absolute_difference_in_changes_between_members_as_percent_of_their_mean_size": 4.4}}}, {"quantity": "adsorption energy at the step's foot, in eV", "methods_and_checks": ["Plane-wave PAW in the DFT code. Sites and paths were searched on a learned potential that was corrected to each member's first method, and were converged in every semilocal one, while any hybrid's values are single points. The steps lie only four to six rows apart, and wider terraces weren't tried. That, the slab's thinness and its k-mesh can each move a small value by a large part of itself. An adsorption energy is from the clean slab and the free atom, and is negative where the atom binds. Against 26 measured adsorption energies of metal atoms, nearly all on metals, r²SCAN+rVV10's median error is 26% (0.53 eV; always guessing the measured median gives 15%), and it binds too strongly in 21. That misses our mark of 10%."], "members": [{"member": "a B step (with a triangular microfacet) of Ru(0001)", "note": "Its own record lists a doubt.", "PBEsol": -5.32, "r²SCAN+rVV10": -4.577, "RPBE": -4.041}, {"member": "an A step (with a square microfacet) of Ru(0001)", "note": "Its own record lists a doubt.", "PBEsol": -5.662, "r²SCAN+rVV10": -4.951, "RPBE": -4.362}], "agreement": {"margin": 0.02, "all methods": {"on_each_member's_sign": {"agree": 2, "disagree": 0}, "on_each_pair's_order": {"agree": 1, "disagree": 0}}, "r²SCAN+rVV10 against PBEsol": {"on_each_member's_sign": {"agree": 2, "disagree": 0}, "on_each_pair's_order": {"agree": 1, "disagree": 0}, "mean_difference": 0.727, "mean_absolute_difference_as_percent_of_the_mean_size": 13.2, "mean_absolute_difference_in_changes_between_members_as_percent_of_their_mean_size": 9.4}, "RPBE against PBEsol": {"on_each_member's_sign": {"agree": 2, "disagree": 0}, "on_each_pair's_order": {"agree": 1, "disagree": 0}, "mean_difference": 1.29, "mean_absolute_difference_as_percent_of_the_mean_size": 23.5, "mean_absolute_difference_in_changes_between_members_as_percent_of_their_mean_size": 6.1}}}]}